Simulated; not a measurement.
{"formula": "Tl4WF7", "space_group": "C2/m", "property": "altermagnetism and spin splitting", "method": {"name": "r²SCAN+U (U = 3 eV on W)", "program": "dft", "known_error": "Its classing of a given order agreed with a second analysis for all 137 antiferromagnets in our tests, so it is as sure as the calculated order and structure."}, "notes": ["The values leave out spin–orbit coupling.", "The remaining notes are on the crystal's structure and ground state.", "The gap in r²SCAN+U may be too narrow, but a U on Mo or W can also open a gap in a crystal that is really a metal.", "The magnetic orders were compared without spin–orbit coupling, which is strong on W, and can change which is lowest.", "r²SCAN+U can choose the wrong magnetic order, or give one to a crystal that really has none."], "caution": "The crystal's structure or ground state is in some doubt; see the notes after the results.", "structure": {"cell": {"a": 12.694, "b": 4.182, "c": 10.88, "beta": 120.8}, "sites": [["Tl", "4i", 0.1861, 0, 0.7955], ["Tl", "4i", 0.4041, 0, 0.5957], ["W", "2a", 0, 0, 0], ["F", "2b", 0, 0.5, 0], ["F", "4i", 0.0553, 0, 0.2142], ["F", "4i", 0.1829, 0, 0.0548], ["F", "4i", 0.2062, 0, 0.5691]], "relaxed_in": "r²SCAN+U (U = 3 eV on W)", "starting_structure": "a calculated one from the Alexandria database"}, "values": {"is_altermagnet": false, "largest_spin_moment_within_a_sphere_μB": 1.49}, "ground_state": {"method": "r²SCAN+U", "program": "dft", "energy_above_hull_meV_per_atom": 60, "magnetic_order": "antiferromagnetic"}, "notes_on_the_results": {"notes": ["In the calculated order, spins are opposed in all of the W–W pairs at 4.18 Å. The real crystal's pattern can be another.", "It isn't an altermagnet, since a translation takes one spin's atoms to the other's, which makes the two spins' bands the same at every k-point. None of the orders that were searched is one.", "The remaining notes are on the crystal's structure and ground state.", "The lowest calculated mixture of competing phases rests on the fitted energy of W, with which that metal's compounds are usually off by 0.1 eV for each of its atoms, and seldom by over 0.3. Alloys and other metal-rich compounds of W are left out in r²SCAN+U, and one of them might lower the mixture."]}}